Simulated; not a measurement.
{"formula": "Sr3Pt3Ga2", "space_group": "Pnma", "property": "orbital make-up of the electronic states", "method": {"name": "r²SCAN, with Löwdin's projections of the states", "program": "our DFT code", "known_error": "In our tests on 61 crystals, our DFT code and VASP agreed within 0.05 eV on a centre and 1 point on a share nine times in ten, but another choice of orbitals often changes a share by 10 to 60% of itself, and typically moves a centre by 0.1 eV, or by 0.3 for an early metal's d and 0.7 for a metal's p."}, "notes": ["Our DFT code projects the states on free atoms' orbitals, made orthogonal by Löwdin's method, and our own script averages over energy, so counts and shares are approximate.", "A shell's centre is the mean energy of the middle 80% of its filled states, over all its element's atoms, and its marks are the means around their 10% and 90% points. Its count includes its share of the bonds, so a formally empty shell has one too.", "Energies are from the Fermi level, and states are counted down to −12 eV, or −17 for Ga 4s and Ga 4p. A shell may have gaps between its marks, so its centre is a mean and needn't be a level. Weight in a distant band can pull a mark far out, and the centre too.", "Densities of states are of both spins, and are converged to about 5%, except beside narrow peaks and in dips. Those at the Fermi level are averaged over about 0.1 eV, so beside a steep edge they take in its tail.", "The rest of the states lies in shells that aren't named, such as most elements' outer s, or in no orbital, as between the atoms. Most metals' empty p shells aren't projected on, so their neighbours' counts and shares take in part of that weight.", "The empty d shell of Sr is projected on for the shares, and not for the counts.", "The d shell of Sr is wide enough to take in part of the neighbours' states, so its weight at the Fermi level can be too high.", "These states are calculated without spin–orbit coupling, which would split Pt 5d."], "values": {"filled_shells": {"Pt 5d": {"electrons_per_atom": 9.3, "centre_eV": -3.04, "lower_mark_eV": -4.2, "upper_mark_eV": -2.2}, "Ga 4s": {"electrons_per_atom": 1.4, "centre_eV": -6.51, "lower_mark_eV": -8.2, "upper_mark_eV": -1.4}, "Ga 4p": {"electrons_per_atom": 2.5, "centre_eV": -2.86, "lower_mark_eV": -4.8, "upper_mark_eV": -0.4}}, "states_at_the_fermi_level_per_eV_per_atom": 0.27, "mean_states_per_eV_per_atom_in_ranges_from_the_fermi_level": {"−1.5 to 0 eV": 0.37, "−0.3 to 0 eV": 0.37, "0 to 0.3 eV": 0.41, "0 to 1.5 eV": 0.48}, "shares_at_the_fermi_level_percent": {"Sr 4d": 33, "Ga 4p": 31, "Pt 5d": 15, "Ga 4s": 3, "the rest": 18}, "states_at_the_fermi_level_per_eV_per_atom_of_its_element": {"Sr 4d": 0.24, "Pt 5d": 0.11, "Ga 4s": 0.03, "Ga 4p": 0.33}}, "structure": {"cell": {"a": 8.132, "b": 15.188, "c": 6.203}, "sites": [["Sr", "4c", 0.1666, 0.25, 0.0983], ["Sr", "8d", 0.0224, 0.1064, 0.6425], ["Pt", "4c", 0.3148, 0.25, 0.5575], ["Pt", "8d", 0.1567, 0.0425, 0.1081], ["Ga", "8d", 0.1375, 0.5957, 0.8738]], "relaxed_in": "r²SCAN", "starting_structure": "a calculated one from the Alexandria database"}, "ground_state": {"method": "r²SCAN", "program": "our DFT code", "energy_above_hull_meV_per_atom": 0, "magnetic_order": "none"}, "notes_on_the_results": {"notes": ["Within 1.5 eV of the Fermi level the density of states, per eV and atom and averaged over about 0.1 eV, is highest (0.64) at +1.25 eV. Within 1.5 eV of the Fermi level it is lowest (0.26) at −1.40 eV."]}, "run_times": {"this_property": ["Our DFT code, r²SCAN single point with density of states, 2 runs (32 atoms, 90 k-points, 440-point k-mesh for the density of states): 5.9 min each on 16 vCPUs (Intel Xeon).", "Of these, the runs added for the analysis of the shells (methods run: r²SCAN) used 94 vCPU-minutes.", "Of these, the runs added for the analysis of the Fermi level (methods run: r²SCAN) used 94 vCPU-minutes.", "A calculation may also rest on runs that weren't added for it."]}}